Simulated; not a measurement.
{"formula": "RbAgHfTe3", "space_group": "P2_1/m", "property": "effective masses", "method": {"name": "r²SCAN+rVV10 without spin–orbit coupling or phonons, as the bare bands' conductivity masses, averaged over each edge's carriers at 300 K", "program": "The DFT code and BoltzTraP2 26.3.1", "known_error": "In our tests against HSE06 with spin–orbit coupling, r²SCAN's mean masses were 8% off for the electrons of 12 semiconductors and 13% off for the holes of nine, which were mostly too light."}, "notes": ["A carrier's mass is the harmonic mean over directions.", "The distance to the next band is the least at one k-point, among the states within 0.1 eV of the edge.", "Spin–orbit coupling on its heavy atoms can change the masses markedly.", "Coordinates of k are in the reciprocal axes of the conventional cell.", "The remaining notes are on the crystal's structure and ground state.", "r²SCAN+rVV10 puts Cu's and Ag's filled d levels too high, so such a compound's gap is typically 0.6 to 1.1 eV too narrow, and can close.", "With spin–orbit coupling a gap in r²SCAN+rVV10 is usually too narrow, so it needn't be nearer the real one than the gap without."], "structure": {"cell": {"a": 8.935, "b": 4.213, "c": 10.881, "beta": 111.42}, "sites": [["Rb", "2e", 0.2425, 0.25, 0.2095], ["Ag", "2e", 0.4283, 0.25, 0.9002], ["Hf", "2e", 0.8052, 0.25, 0.3348], ["Te", "2e", 0.4047, 0.25, 0.6381], ["Te", "2e", 0.7666, 0.25, 0.0657], ["Te", "2e", 0.9522, 0.25, 0.6263]], "relaxed_in": "r²SCAN+rVV10", "starting_structure": "a measured one from the Crystallography Open Database"}, "values": {"electron_mass_mₑ": 0.61, "electron_masses_by_direction_mₑ": {"along b": 0.26, "along a": 0.93, "normal to the ab plane": 22}, "electron_density_of_states_mass_mₑ": 1.2, "effective_density_of_conduction_states_at_300_K_per_cm3": 3.2e+19, "conduction_bottom_at": "zone-boundary point k = (0, 0, 0.5)", "distance_to_the_next_conduction_band_eV": 0.2, "hole_mass_mₑ": 0.43, "hole_masses_by_direction_mₑ": {"along b": 0.18, "at 2° from [101]": 0.81, "at 14° from [10−1]": 5.1}, "hole_density_of_states_mass_mₑ": 0.79, "effective_density_of_valence_states_at_300_K_per_cm3": 1.8e+19, "valence_top_at": "Γ", "distance_to_the_next_valence_band_eV": 0.27}, "ground_state": {"method": "r²SCAN+rVV10", "program": "dft", "energy_above_hull_meV_per_atom": 0, "magnetic_order": "none"}, "run_times": {"this_property": ["r²SCAN+rVV10 single point with band energies, 6 runs (12 atoms, 60 k-points): from 12 s (bands at 44 k-points) to 29 s (bands at 320 k-points) on 16 vCPUs (AMD EPYC), summing to 2.1 min.", "BoltzTraP2, band interpolation and Boltzmann transport (12 atoms, 4 bands, 650 irreducible k-points): 21 s on 4 vCPUs (AMD EPYC).", "Together these used 35 vCPU-minutes."]}}